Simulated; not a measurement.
{"formula": "La3GaO", "space_group": "C2/m", "property": "magnetic ground state among collinear orders", "method": {"name": "r²SCAN+rVV10", "program": "dft", "known_error": "On metals with no moment on V to Ni or in an f shell in our tests, it told rightly whether a magnet has a net moment or is an antiferromagnet in 4 of 7, gave moments to 7 of 18 that have no magnetic order, and made weak magnets' moments several times too large. Its competing phases and elements may have used any of our builds. Put on one zero, their energies agreed within 0.13 meV per atom in nine of ten, but about one magnetic run in fifty ended in another state."}, "notes": ["The moments are spins alone, and a site's is that within a sphere whose radius is about 0.4 of its atom's shortest bond.", "A label such as La1 counts that element's sites, in the structure's order.", "r²SCAN+rVV10 can give a metal moments that are too large, or that the real one lacks, and can choose the wrong order."], "caution": "Some of these results are doubtful; see the notes after them.", "values": {"magnetic_order": "antiferromagnetic", "kind_of_order_is_decided_in_this_method": true, "net_moment_μB_per_formula_unit": 0.0, "site_moments_μB": {"La1": [0.19, -0.19], "La2": [0.12, -0.12], "Ga": [0.03, -0.03]}, "list_of_orders": [{"order": "the ground state's order (spins opposed in all of the La1–La1 pairs at 3.75 Å, none at 6.04 Å and none at 6.77 Å)", "energy_meV_per_magnetic_atom": -11.2}, {"order": "spins opposed in none of the La1–La1 pairs at 3.75 Å, none at 6.04 Å and all at 6.77 Å", "energy_meV_per_magnetic_atom": -5.3}, {"order": "parallel spins", "energy_meV_per_magnetic_atom": 0}, {"order": "spins opposed in all of the La1–La1 pairs at 3.75 Å, none at 6.04 Å and all at 6.77 Å", "energy_meV_per_magnetic_atom": 8.0}]}, "structure": {"cell": {"a": 14.08, "b": 4.38, "c": 9.52, "beta": 98.53}, "sites": [["La", "4i", 0.0386, 0, 0.3213], ["La", "4i", 0.2417, 0, 0.6624], ["La", "4i", 0.3544, 0, 0.0552], ["Ga", "4i", 0.4078, 0, 0.4345], ["O", "4i", 0.2052, 0, 0.9028]], "relaxed_in": "r²SCAN+rVV10", "starting_structure": "a calculated one from the Alexandria database"}, "ground_state": {"method": "r²SCAN+rVV10", "program": "dft", "energy_above_hull_meV_per_atom": 69}, "notes_on_the_results": {"notes": ["By their coarse meshes of k-points, the list's energies can be several meV off.", "Another structure of this formula, one built by analogy with a form of La₃AlO, in space group Pm-3m, lies 68 meV per atom below the crystal.", "Spins are opposed in all of the La1–La1 pairs at 3.72 Å and in none of the La1–La2 pairs at 3.77 Å.", "This is the lowest state found from 13 collinear starts. The list's distances and energies, per magnetic atom, are from rougher runs with fewer k-points, on the structure relaxed from parallel spins. With the two compared states relaxed and with the full k-points, this state lies 14.9 meV per magnetic atom below parallel spins. The list leaves out further states, from +11.6 up. The atoms that count as magnetic here are 2/3 of the La."]}}